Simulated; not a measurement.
{"series": "Monolayers with Re on the site of a cation beside C on the site of an anion", "what_changes": "the host", "about": "These values are gathered from the members' own records, and the series may have further members that aren't given here. A pair of members is compared in the methods that have both. The methods disagree on it if two put it in opposite orders, each by more than any stated margin, and it's otherwise too close to tell if one is within that margin. Signs are counted likewise. A percentage is null where the mean size is within the margin. Agreement between methods doesn't show that they're right.", "quantities": [{"quantity": "the neutral defect's formation energy, with every element from its own phase, in eV", "methods_and_checks": ["Plane-wave DFT, of single defects or pairs in free-standing monolayers, in cells of 72 to 252 sites at Γ, with no spin–orbit coupling. Each charge's lowest shape and spin was searched for, and charged cells are corrected to a lone defect. HSE06, r²SCAN+rVV10 and rev-vdW-DF2 are relaxed on their own lattices. The screened hybrid, whose exact exchange follows the sheet's screening, is a single point on HSE06's structure. X_Y is X on a site of Y, v a vacancy, ad an adatom and i an interstitial. The levels missed their lab check, by about 15% of the gap against 12 that were measured on substrates, and ordered those no better than chance. HSE06's type of doping was right in 24 of 26 cases. No formation energy was checked against a measurement."], "members": [{"member": "Re_Mo–C_S in MoS₂", "note": "Its reservoir is a metal that HSE06 suits poorly.", "HSE06": 4.72, "r²SCAN+rVV10": 4.72, "rev-vdW-DF2": 4.61}, {"member": "Re_W–C_Se in WSe₂", "note": "Its reservoir is a metal that HSE06 suits poorly.", "HSE06": 3.88, "r²SCAN+rVV10": 3.74, "rev-vdW-DF2": 3.59}, {"member": "Re_Mo–C_Se in MoSe₂", "note": "Its reservoir is a metal that HSE06 suits poorly.", "HSE06": 4.33, "r²SCAN+rVV10": 4.28, "rev-vdW-DF2": 4.07}, {"member": "Re_Mo–C_Te in MoTe₂", "note": "Its reservoir is a metal that HSE06 suits poorly.", "HSE06": 3.5, "r²SCAN+rVV10": 3.43, "rev-vdW-DF2": 3.24}], "agreement": {"margin": 0.1, "all methods": {"on_each_member's_sign": {"agree": 4, "disagree": 0}, "on_each_pair's_order": {"agree": 6, "disagree": 0}}, "r²SCAN+rVV10 against HSE06": {"on_each_member's_sign": {"agree": 4, "disagree": 0}, "on_each_pair's_order": {"agree": 6, "disagree": 0}, "mean_difference": -0.065, "mean_absolute_difference_as_percent_of_the_mean_size": 1.6, "mean_absolute_difference_in_changes_between_members_as_percent_of_their_mean_size": 10.7}, "rev-vdW-DF2 against HSE06": {"on_each_member's_sign": {"agree": 4, "disagree": 0}, "on_each_pair's_order": {"agree": 6, "disagree": 0}, "mean_difference": -0.23, "mean_absolute_difference_as_percent_of_the_mean_size": 5.6, "mean_absolute_difference_in_changes_between_members_as_percent_of_their_mean_size": 13.1}}}, {"quantity": "the (+1/0) level, in eV above the middle of each method's own gap", "methods_and_checks": ["Plane-wave DFT, of single defects or pairs in free-standing monolayers, in cells of 72 to 252 sites at Γ, with no spin–orbit coupling. Each charge's lowest shape and spin was searched for, and charged cells are corrected to a lone defect. HSE06, r²SCAN+rVV10 and rev-vdW-DF2 are relaxed on their own lattices. The screened hybrid, whose exact exchange follows the sheet's screening, is a single point on HSE06's structure. X_Y is X on a site of Y, v a vacancy, ad an adatom and i an interstitial. The levels missed their lab check, by about 15% of the gap against 12 that were measured on substrates, and ordered those no better than chance. HSE06's type of doping was right in 24 of 26 cases. No formation energy was checked against a measurement."], "members": [{"member": "Re_Mo–C_S in MoS₂", "note": "HSE06's gap is 2.22 eV.", "HSE06": -0.56, "screened hybrid": -0.6, "r²SCAN+rVV10": -0.56, "rev-vdW-DF2": -0.5}, {"member": "Re_W–C_Se in WSe₂", "note": "HSE06's gap is 2.08 eV.", "HSE06": -0.65, "screened hybrid": -0.67, "r²SCAN+rVV10": -0.64, "rev-vdW-DF2": -0.6}, {"member": "Re_Mo–C_Se in MoSe₂", "note": "HSE06's gap is 1.98 eV.", "HSE06": -0.46, "screened hybrid": -0.49, "r²SCAN+rVV10": -0.46, "rev-vdW-DF2": -0.45}, {"member": "Re_Mo–C_Te in MoTe₂", "note": "HSE06's gap is 1.57 eV.", "HSE06": -0.36, "screened hybrid": -0.34, "r²SCAN+rVV10": -0.34, "rev-vdW-DF2": -0.32}], "agreement": {"margin": 0.1, "all methods": {"on_each_member's_sign": {"agree": 4, "disagree": 0}, "on_each_pair's_order": {"agree": 3, "disagree": 0, "too_close_to_tell": 3}}, "screened hybrid against HSE06": {"on_each_member's_sign": {"agree": 4, "disagree": 0}, "on_each_pair's_order": {"agree": 3, "disagree": 0, "too_close_to_tell": 3}, "mean_difference": -0.0175, "mean_absolute_difference_as_percent_of_the_mean_size": 5.4, "mean_absolute_difference_in_changes_between_members_as_percent_of_their_mean_size": 19.6}, "r²SCAN+rVV10 against HSE06": {"on_each_member's_sign": {"agree": 4, "disagree": 0}, "on_each_pair's_order": {"agree": 3, "disagree": 0, "too_close_to_tell": 3}, "mean_difference": 0.0075, "mean_absolute_difference_as_percent_of_the_mean_size": 1.5, "mean_absolute_difference_in_changes_between_members_as_percent_of_their_mean_size": 7.2}, "rev-vdW-DF2 against HSE06": {"on_each_member's_sign": {"agree": 4, "disagree": 0}, "on_each_pair's_order": {"agree": 3, "disagree": 0, "too_close_to_tell": 3}, "mean_difference": 0.04, "mean_absolute_difference_as_percent_of_the_mean_size": 7.9, "mean_absolute_difference_in_changes_between_members_as_percent_of_their_mean_size": 16.5}}}, {"quantity": "the (0/-1) level, in eV above the middle of each method's own gap", "methods_and_checks": ["Plane-wave DFT, of single defects or pairs in free-standing monolayers, in cells of 72 to 252 sites at Γ, with no spin–orbit coupling. Each charge's lowest shape and spin was searched for, and charged cells are corrected to a lone defect. HSE06, r²SCAN+rVV10 and rev-vdW-DF2 are relaxed on their own lattices. The screened hybrid, whose exact exchange follows the sheet's screening, is a single point on HSE06's structure. X_Y is X on a site of Y, v a vacancy, ad an adatom and i an interstitial. The levels missed their lab check, by about 15% of the gap against 12 that were measured on substrates, and ordered those no better than chance. HSE06's type of doping was right in 24 of 26 cases. No formation energy was checked against a measurement."], "members": [{"member": "Re_Mo–C_S in MoS₂", "note": "HSE06's gap is 2.22 eV.", "HSE06": 0.76, "screened hybrid": 0.75, "r²SCAN+rVV10": 0.68, "rev-vdW-DF2": 0.56}, {"member": "Re_W–C_Se in WSe₂", "note": "HSE06's gap is 2.08 eV.", "HSE06": 0.43, "screened hybrid": 0.44, "r²SCAN+rVV10": 0.41, "rev-vdW-DF2": 0.31}, {"member": "Re_Mo–C_Se in MoSe₂", "note": "HSE06's gap is 1.98 eV.", "HSE06": 0.5, "screened hybrid": 0.51, "r²SCAN+rVV10": 0.48, "rev-vdW-DF2": 0.38}, {"member": "Re_Mo–C_Te in MoTe₂", "note": "HSE06's gap is 1.57 eV.", "HSE06": 0.2, "screened hybrid": 0.29, "r²SCAN+rVV10": 0.28, "rev-vdW-DF2": 0.24}], "agreement": {"margin": 0.1, "all methods": {"on_each_member's_sign": {"agree": 4, "disagree": 0}, "on_each_pair's_order": {"agree": 4, "disagree": 0, "too_close_to_tell": 2}}, "screened hybrid against HSE06": {"on_each_member's_sign": {"agree": 4, "disagree": 0}, "on_each_pair's_order": {"agree": 5, "disagree": 0, "too_close_to_tell": 1}, "mean_difference": 0.025, "mean_absolute_difference_as_percent_of_the_mean_size": 6.3, "mean_absolute_difference_in_changes_between_members_as_percent_of_their_mean_size": 17.1}, "r²SCAN+rVV10 against HSE06": {"on_each_member's_sign": {"agree": 4, "disagree": 0}, "on_each_pair's_order": {"agree": 5, "disagree": 0, "too_close_to_tell": 1}, "mean_difference": -0.01, "mean_absolute_difference_as_percent_of_the_mean_size": 10.6, "mean_absolute_difference_in_changes_between_members_as_percent_of_their_mean_size": 27.4}, "rev-vdW-DF2 against HSE06": {"on_each_member's_sign": {"agree": 4, "disagree": 0}, "on_each_pair's_order": {"agree": 4, "disagree": 0, "too_close_to_tell": 2}, "mean_difference": -0.1, "mean_absolute_difference_as_percent_of_the_mean_size": 25.4, "mean_absolute_difference_in_changes_between_members_as_percent_of_their_mean_size": 41.1}}}]}